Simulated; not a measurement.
{"what": "The passage of one H₂ molecule from the gas through graphene with a 16-atom hole (four rings, fused as in pyrene) whose 10 rim atoms are replaced by O.", "series": ["Gases through graphene with a 16-atom hole (four rings, fused as in pyrene) whose 10 rim atoms are replaced by O (the gas changes)", "H₂ through openings in graphene (the opening changes)"], "method": "Plane-wave PAW DFT in VASP 6.6.1, with Gaussian smearing of 0.05 eV, and a correction of the energy for the cell's dipole. Structures, and every value that names no other method, are from r²SCAN+rVV10 on a shifted 2×2 k-mesh, at its own lattice constant. Structures, paths and vibrations are on quicker settings (450 eV, coarser grids and softer datasets), and the values under energies are single points at 500 eV. At each minimum and top the next lower total moment was tried too. So was the next higher, if the free guest and the empty sheet have that much, if moments were opposed, or if the gap for turning a spin was under 1.2 eV. Where a low-lying state had two or more unpaired electrons on separate atoms, one start with those opposed was tried as well. The values of HSE06+D3(BJ), rev-vdW-DF2, RPBE+D3(0) are single points at those structures, from r²SCAN+rVV10's lowest spin state and any of another total within 0.4 eV, and not their own minima or saddles. D3 is added by the library dftd3, with no three-body term. Each value under energies includes the change that r²SCAN+rVV10 gave on a shifted 4×4 k-mesh. The periodic cell is neutral, with one guest, and the sheet free-standing, with no substrate or field. Spin is collinear, with no spin–orbit coupling. Energies are static, with no zero-point or thermal terms, except where they say so.", "search": "The learned potential PET-MAD-S 1.6 proposed the structures. It relaxed the gas from 36 random places and turns within the sheet, each at a fixed height and within 4.1 Å of the defect's middle, and from ten above it. From 3 of the lowest of those in which the gas and the sheet stayed whole, it pulled the gas out to both sides, which gave 3 whole ways through. r²SCAN+rVV10 followed the lowest from end to end, by our own optimiser: each image was relaxed across the path, with a spring to its proposed place, and the saddles of any highest humps were then converged with no spring. A saddle's order was tested only in the gas's own vibrations. Minima were relaxed in r²SCAN+rVV10 with every atom free and the cell fixed. No way was tried on which the gas comes out in pieces or changes atoms with the sheet, and reactions weren't searched for, so a lower route or minimum may exist.", "lab_check": "This kind missed four of its five marks against measurements, in r²SCAN+rVV10, one of them only for want of two rates. The barriers out of bilayer silica's cage for Ar, Kr and Xe are 1% under, 11% over and 22% over those that we infer from release temperatures on Ru (Zhong et al., Adv. Funct. Mater. 29, 1806583), so their rise from Ar to Xe is 57% too steep. Ten wells on graphene are 19% deeper in all than values scaled from graphite's, and neon's twice as deep. Three wells' heights are within 4%. Of twelve measured limits on rates through perfect sheets, ten are met, and for two we have no rate. We found no measured barrier for a known vacancy, boundary or hole, so those are unchecked.", "known_errors": "The search can miss a lower path or minimum. Eight random cases were searched again, harder and from another seed: seven gave the same within 2 meV, and one a top 16% higher. In cells 1.8 times as large, three cases on graphene and h-BN had tops and wells within 7%. The other functionals are at the main one's lattice constant, so part of their spread is strain. In graphene and h-BN, RPBE gains about 0.8 eV for each Å by which the sheet's bonds lengthen in all, which can be most of a low barrier, and rev-vdW-DF2 a third of that. On the chalcogenides that turns the relaxations' noise into up to 0.01 eV, or all of helium's well. ", "definitions": "Energies count from the free, relaxed gas and the empty sheet, unless they say otherwise. The path runs from above the sheet to below it. A height is that of the gas's centre of mass over the sheet's middle plane, as that lies about the opening. A well is a minimum in which the gas is whole, and none of its atoms lies within 1.2 times their covalent radii's sum of one of the sheet's. A minimum that fails that test counts as bonded, but for a noble gas's. The energy that is simply called the well's is that of the lowest before the path's first hump, or where the faces are alike, of any deeper one after its last, whose mirror image would come first. One within the opening is any between the first and last humps, and can lie outside the sheet. The contacts are the shortest, and the tightest for the atoms' covalent radii, and needn't be whole shells. An element's widening is the mean move, away from the gas and within the sheet's plane, of its atom that is nearest to the gas and any up to 0.3 Å further. A tilt is the angle of the molecule's axis from the upward normal.", "empty_sheet": {"cell": "C102O10", "lattice_constant_A": 2.456, "faces_are_alike": true, "widest_straight_channel_radius_to_the_nuclei_A": 3.94, "buckling_A": 0.0, "cell_moment_muB": 0, "about": "This is the lowest form that was found from starts near the plain cut. One whose atoms have hopped to other sites could be lower.", "largest_move_as_the_opening_relaxed_A": 0.09}, "free_gas": {"bonds_A": ["H–H 0.742"], "moment_muB": 0}, "outcome": "In r²SCAN+rVV10 the top lies under the free gas, so it's a barrier only to a molecule that has settled in a well.", "energies": {"top_over_the_free_gas_eV": {"r²SCAN+rVV10": -0.021, "HSE06+D3(BJ)": -0.037, "rev-vdW-DF2": -0.034, "RPBE+D3(0)": -0.047}, "well_over_the_free_gas_eV": {"r²SCAN+rVV10": -0.035, "HSE06+D3(BJ)": -0.049, "rev-vdW-DF2": -0.045, "RPBE+D3(0)": -0.058}, "top_over_the_well_eV": {"r²SCAN+rVV10": 0.013, "HSE06+D3(BJ)": 0.012, "rev-vdW-DF2": 0.012, "RPBE+D3(0)": 0.012}}, "agreement": {"top_over_the_free_gas": "The 4 functionals span 0.026 eV (124% of r²SCAN+rVV10's value), and agree on the sign.", "well_over_the_free_gas": "The 4 functionals span 0.023 eV (66% of r²SCAN+rVV10's value), and agree on the sign."}, "the_gas's_vibrations_per_cm": {"about": "Harmonic, with the sheet held still, and negative where imaginary. Those under about 100 are within the noise.", "free": [4417], "at_the_top": [-146, -125, 55, 94, 4415], "along_the_path": -199}, "what_zero_point_energy_would_add_to_the_top_eV": 0.026, "well_before_the_top": {"height_A": 2.21, "from_the_axis_A": 2.75, "tilt_degrees": 28, "own_bonds_A": ["H–H 0.743"], "closest_contacts_A": ["H to O 2.74"], "bader_charge_e": 0.0, "largest_move_of_a_sheet_atom_A": 0.01, "cell_moment_muB": 0}, "top_of_the_path": {"height_A": -1.47, "from_the_axis_A": 1.61, "tilt_degrees": 24, "own_bonds_A": ["H–H 0.742"], "closest_contacts_A": ["H to O 3.39", "H to O 3.43", "H to O 3.47", "H to O 3.63", "H to O 3.63", "H to O 3.64"], "bader_charge_e": 0.0, "widening_A": {"O": 0.0}, "largest_move_of_a_sheet_atom_A": 0.0, "cell_moment_muB": 0, "energy_of_deforming_the_sheet_alone_eV": 0.0}, "path": {"about": "In r²SCAN+rVV10 on the quicker settings and the coarser mesh, with the smearing's entropy. Here energies count from the first image, in which the gas is already near the sheet, at about -0.02 eV from the free gas. The images include the saddles that were climbed. The others are only roughly relaxed, on springs, and can lie a few per cent over those. Of two humps that mirror each other only one was climbed.", "images_height_A": [3.22, 2.68, 2.14, 1.66, 1.25, 0.8, 0.29, 0.62, 1.05, 1.45, 1.69, 1.54, 1.19, 0.73, -0.2, -0.36, -0.88, -1.47, -1.7, -2.14, -2.68, -3.22], "images_eV": [0.0, -0.01, -0.01, -0.01, 0.0, 0.01, 0.01, 0.0, 0.0, 0.0, 0.0, 0.0, 0.0, 0.0, 0.0, 0.01, 0.01, 0.0, 0.01, -0.01, -0.01, 0.0], "images_tilt_degrees": [43, 43, 43, 38, 31, 22, 17, 21, 15, 16, 11, 8, 11, 13, 35, 32, 35, 24, 27, 26, 29, 29], "saddles": [{"height_A": -0.2, "eV": 0.0}, {"height_A": -1.47, "eV": 0.0}]}, "structures": {"about": "Cartesian positions in Å, from r²SCAN+rVV10, of the guest and then of 30 of the sheet's atoms about its way.", "cell": [[19.648, 0.0, 0.0], [-9.824, 17.016, 0.0], [0.0, 0.0, 14.0]], "empty": ["C -3.02 4.57 0.00", "O -1.75 3.91 0.00", "C -3.05 6.00 0.00", "O 1.75 -3.91 0.00", "C 3.02 -4.57 0.00", "C -0.61 4.66 0.00", "O 0.53 3.90 0.00", "C -0.61 6.02 0.00", "O 4.25 -2.45 0.00", "O 4.26 0.44 0.00", "C 5.47 -0.33 0.00", "O 3.11 2.41 0.00", "C 4.34 1.80 0.00", "C 1.81 4.55 0.00", "C 3.03 3.84 0.00", "C 1.84 5.99 0.00", "C -6.72 -0.36 0.00", "C -4.27 -4.59 0.00", "C -5.52 -2.48 0.00", "C -5.47 0.33 0.00", "O -4.26 -0.44 0.00", "C -5.45 1.74 0.00", "C -3.03 -3.84 0.00", "C -1.81 -4.55 0.00", "C -4.34 -1.80 0.00", "O -3.11 -2.41 0.00", "O -4.25 2.45 0.00", "C -4.23 3.85 0.00", "O -0.53 -3.90 0.00", "C 0.61 -4.66 0.00"], "well_before_the_top": ["H -2.19 1.37 2.54", "H -2.51 1.51 1.88", "C -3.02 4.57 0.00", "O -1.75 3.91 0.00", "C -3.05 6.00 0.00", "O 1.75 -3.91 0.00", "C 3.02 -4.57 0.00", "C -0.61 4.66 0.00", "O 0.53 3.90 0.00", "C -0.61 6.02 0.00", "O 4.25 -2.45 0.00", "O 4.26 0.44 0.00", "C 5.47 -0.33 0.00", "O 3.11 2.41 0.00", "C 4.34 1.80 0.00", "C 1.81 4.55 0.00", "C 3.03 3.84 0.00", "C 1.84 5.99 0.00", "C -6.72 -0.36 0.00", "C -4.27 -4.59 0.00", "C -5.52 -2.48 0.00", "C -5.47 0.33 0.00", "O -4.26 -0.44 0.00", "C -5.45 1.74 0.00", "C -3.03 -3.84 0.00", "C -1.81 -4.55 0.00", "C -4.34 -1.80 0.00", "O -3.11 -2.41 0.00", "O -4.25 2.45 -0.01", "C -4.23 3.85 0.00", "O -0.53 -3.90 0.00", "C 0.61 -4.66 0.00"], "top_of_the_path": ["H -1.28 0.71 -1.13", "H -1.57 0.78 -1.81", "C -3.02 4.57 0.00", "O -1.75 3.91 0.00", "C -3.05 6.00 0.00", "O 1.75 -3.91 0.00", "C 3.02 -4.57 0.00", "C -0.61 4.66 0.00", "O 0.53 3.90 0.00", "C -0.61 6.02 0.00", "O 4.25 -2.45 0.00", "O 4.26 0.44 0.00", "C 5.47 -0.33 0.00", "O 3.11 2.41 0.00", "C 4.34 1.80 0.00", "C 1.81 4.55 0.00", "C 3.03 3.84 0.00", "C 1.84 5.99 0.00", "C -6.72 -0.36 0.00", "C -4.27 -4.59 0.00", "C -5.52 -2.48 0.00", "C -5.47 0.33 0.00", "O -4.26 -0.44 0.00", "C -5.45 1.74 0.00", "C -3.03 -3.84 0.00", "C -1.81 -4.55 0.00", "C -4.34 -1.80 0.00", "O -3.11 -2.41 0.00", "O -4.25 2.45 0.00", "C -4.23 3.85 0.00", "O -0.53 -3.90 0.00", "C 0.61 -4.66 0.00"]}, "run_times": ["r²SCAN+rVV10 relaxations of the perfect sheet's unit in VASP, at eight lattice constants (2 atoms): 292 s on 8 vCPUs (AMD EPYC).", "starting structures, relaxed by the learned potential PET-MAD-S 1.6, 2 runs (112 atoms): 82 to 288 s each on 4 vCPUs (AMD EPYC).", "r²SCAN+rVV10 relaxation in VASP, with any trials of other spin states, 7 runs (112 to 114 atoms): 2,961 to 12,838 s each on 16 vCPUs (AMD EPYC).", "r²SCAN+rVV10 relaxation in VASP, with any trials of other spin states (2 atoms): 126 s on 8 vCPUs (AMD EPYC).", "a search for resting places and paths, by the learned potential PET-MAD-S 1.6 (114 atoms): 921 s on 8 vCPUs (AMD EPYC).", "r²SCAN+rVV10 relaxation of one image across its path, in VASP, 22 runs (114 atoms): 576 to 2,456 s each on 16 vCPUs (AMD EPYC, Intel Xeon).", "r²SCAN+rVV10 search for a saddle in VASP, with the guest's vibrations and any trials of other spin states there, 3 runs (114 atoms): 12,158 to 15,596 s each on 16 vCPUs (AMD EPYC).", "single points in VASP, with any trials of other spin states, by r²SCAN+rVV10, rev-vdW-DF2, RPBE+D3(0), 3 runs (112 to 114 atoms): 14,940 to 21,078 s each on 16 vCPUs (AMD EPYC).", "single points in VASP, with any trials of other spin states, by r²SCAN+rVV10, HSE06+D3(BJ), 3 runs (112 to 114 atoms): 8,677 to 13,339 s each on 32 vCPUs (AMD EPYC, Intel Xeon).", "single points in VASP, with any trials of other spin states, by r²SCAN+rVV10 (112 atoms): 4,928 s on 16 vCPUs (AMD EPYC).", "the guest's vibrations by finite differences, in r²SCAN+rVV10, in VASP (2 atoms): 444 s on 8 vCPUs (Intel Xeon).", "single points in VASP, with any trials of other spin states, by r²SCAN+rVV10, rev-vdW-DF2, RPBE+D3(0) (2 atoms): 196 s on 8 vCPUs (AMD EPYC).", "single points in VASP, with any trials of other spin states, by r²SCAN+rVV10, HSE06+D3(BJ) (2 atoms): 140 s on 8 vCPUs (AMD EPYC).", "single points in VASP, with any trials of other spin states, by r²SCAN+rVV10 (2 atoms): 59 s on 8 vCPUs (Intel Xeon)."]}